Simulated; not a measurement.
{"formula": "CdIn2SiAs4", "space_group": "I-42m", "property": "phonon spectrum", "method": {"name": "harmonic phonons by finite displacements in r²SCAN+rVV10", "program": "The DFT code for the forces and phonopy 4.13 for the interpolation, with our own scripts for the force constants and sums", "known_error": "In our tests of r²SCAN on insulators without moments, the highest optical frequency at Γ, without any longitudinal shift, was typically 1.3% from the measured one (91 crystals) and the entropy at 298 K 1.2% (62), with nine in ten within about 6 and 4%, but one soft polar mode was 30% too low."}, "notes": ["The force constants are from frozen waves at 4 distinct wavevectors, on a superlattice that is at least 11 Å across.", "The LO–TO splitting is from Born charges and ε∞ found by perturbation theory with r²SCAN.", "The optical frequencies at Γ are without the shift of the longitudinal modes.", "The sums over the modes are given whether or not the crystal survives to each temperature, and leave out anharmonicity and thermal expansion.", "An instability between the calculated wavevectors could be missed, as could a weak one to a uniform strain.", "The Debye temperature is that of a Debye spectrum with the same mean frequency, and can lie far from the usual one, which rests on the sound waves.", "The dispersion's lines are in the reciprocal axes of the conventional cell, and run from Γ up to the wave that doubles the primitive cell. A point with * is interpolated, which is least sure for the lowest branches, and can make a real mode imaginary. At ζ = 0 the longitudinal modes have their shift for that direction.", "Wavevectors q are in the reciprocal axes of the conventional cell."], "caution": "The crystal's structure or ground state is in some doubt; see the notes after the results.", "values": {"has_imaginary_modes": false, "highest_frequency_cm-1": 395, "optical_frequencies_at_gamma_cm-1": [50, 50, 66, 77, 93, 93, 162, 162, 184, 186, 197, 201, 205, 205, 216, 222, 222, 238, 374, 377, 377], "highest_longitudinal_frequency_at_gamma_cm-1": 385, "frequencies_at_zone_boundary_cm-1": {"q = (1/2, 1/2, 0)": [42, 44, 46, 48, 53, 63, 82, 84, 129, 146, 170, 181, 184, 197, 197, 200, 215, 217, 224, 229, 233, 379, 380, 395], "q = (0, 0, 1)": [43, 43, 50, 51, 51, 61, 75, 75, 106, 138, 174, 174, 194, 204, 204, 204, 207, 222, 223, 223, 238, 383, 388, 388], "q = (1/2, 0, 1/2)": [49, 50, 57, 60, 63, 78, 87, 88, 113, 132, 154, 162, 188, 192, 204, 207, 214, 216, 226, 233, 235, 365, 385, 386]}, "dispersion_cm-1": {"(ζ, 0, 0)": {"ζ = 0": [0, 0, 0, 50, 50, 66, 77, 93, 94, 162, 169, 184, 186, 197, 201, 205, 205, 216, 222, 231, 238, 374, 377, 385], "ζ = 1/4*": [31, 36, 52, 55, 56, 66, 77, 91, 94, 156, 156, 183, 186, 194, 201, 206, 207, 216, 222, 234, 237, 369, 380, 385], "ζ = 1/2*": [47, 53, 54, 58, 67, 79, 84, 88, 108, 138, 152, 165, 181, 196, 206, 207, 210, 222, 222, 234, 235, 366, 385, 386], "ζ = 3/4*": [49, 50, 51, 58, 61, 67, 74, 82, 112, 144, 158, 166, 188, 196, 205, 206, 219, 221, 223, 227, 234, 375, 388, 388], "ζ = 1": [43, 43, 50, 51, 51, 61, 75, 75, 106, 138, 174, 174, 194, 204, 204, 204, 207, 222, 223, 223, 238, 383, 388, 388]}, "(ζ, ζ, 0)": {"ζ = 0": [0, 0, 0, 50, 50, 66, 77, 93, 94, 162, 169, 184, 186, 197, 201, 205, 205, 216, 222, 231, 238, 374, 377, 385], "ζ = 1/8*": [22, 26, 41, 49, 55, 65, 76, 90, 96, 158, 162, 186, 187, 194, 200, 205, 207, 216, 222, 233, 237, 372, 379, 384], "ζ = 1/4*": [39, 47, 48, 55, 63, 74, 78, 79, 100, 146, 164, 181, 190, 190, 198, 206, 209, 220, 221, 234, 235, 371, 383, 385], "ζ = 3/8*": [44, 48, 48, 56, 56, 65, 78, 86, 115, 148, 168, 176, 188, 195, 199, 203, 210, 219, 226, 229, 234, 376, 381, 392], "ζ = 1/2": [42, 44, 46, 48, 53, 63, 82, 84, 129, 146, 170, 181, 184, 197, 197, 200, 215, 217, 224, 229, 233, 379, 380, 395]}, "(0, 0, ζ)": {"ζ = 0": [0, 0, 0, 50, 50, 66, 77, 93, 93, 162, 162, 184, 186, 199, 205, 205, 213, 216, 222, 222, 238, 377, 377, 382], "ζ = 1/4*": [15, 15, 29, 50, 50, 64, 76, 90, 90, 165, 165, 183, 188, 193, 205, 205, 209, 222, 222, 224, 236, 379, 379, 382], "ζ = 1/2*": [29, 29, 50, 50, 54, 59, 77, 84, 84, 169, 169, 171, 190, 194, 205, 205, 207, 222, 222, 232, 232, 382, 382, 382], "ζ = 3/4*": [40, 40, 50, 50, 53, 61, 78, 78, 93, 151, 173, 173, 193, 202, 205, 205, 205, 222, 222, 226, 236, 383, 386, 386], "ζ = 1": [43, 43, 50, 51, 51, 61, 75, 75, 106, 138, 174, 174, 194, 204, 204, 204, 207, 222, 223, 223, 238, 383, 388, 388]}}, "density_of_states": {"bin_width_cm-1": 20, "percent_of_modes": [0, 2, 17, 9, 7, 2, 1, 6, 6, 10, 13, 15, 0, 0, 0, 0, 0, 0, 4, 8]}, "mean_frequency_cm-1": 172, "mean_frequency_by_element_cm-1": {"Cd": 99, "In": 122, "Si": 333, "As": 175}, "debye_temperature_of_the_mean_frequency_K": 330, "widest_gap_cm-1": 127, "branch_groups": [{"branches": 21, "range_cm-1": [0, 238], "kinetic_energy_percent": {"As": 55, "In": 29, "Cd": 14}}, {"branches": 3, "range_cm-1": [365, 395], "kinetic_energy_percent": {"Si": 82, "As": 18}}], "zero_point_energy_meV_per_atom": 32.0, "vibrational_free_energy_meV_per_atom": {"50 K": 31, "100 K": 26, "200 K": 5, "298 K": -28, "600 K": -168, "1000 K": -414}, "vibrational_entropy_J_per_K_mol_atoms": {"50 K": 5.5, "100 K": 13.8, "200 K": 26.8, "298 K": 35.7, "600 K": 52.5, "1000 K": 65.1}, "isochoric_heat_capacity_J_per_K_mol_atoms": {"50 K": 8.4, "100 K": 15.6, "200 K": 21.4, "298 K": 23.2, "600 K": 24.5, "1000 K": 24.8}, "isochoric_specific_heat_at_298_K_J_per_g_K": 0.277, "mean_on_site_force_constant_N_per_m": {"Cd": 88, "In": 134, "Si": 201, "As": 162}, "rms_displacement_along_one_axis_at_298_K_Å": {"Cd": 0.126, "In": 0.11, "Si": 0.092, "As": 0.1}, "rms_displacement_along_one_axis_at_0_K_Å": {"Cd": 0.046, "In": 0.042, "Si": 0.049, "As": 0.042}, "rms_displacement_by_axis_at_298_K_Å": {"Cd": {"c": 0.131, "perpendicular to c": 0.124}, "In": {"c": 0.11, "perpendicular to c": 0.11}, "Si": {"c": 0.09, "perpendicular to c": 0.093}, "As": {"c": 0.102, "perpendicular to c": 0.098}}}, "structure": {"cell": {"a": 5.989, "c": 11.529}, "sites": [["Cd", "2a", 0, 0, 0], ["In", "4d", 0, 0.5, 0.25], ["Si", "2b", 0, 0, 0.5], ["As", "8i", 0.2292, 0.2292, 0.3838]], "relaxed_in": "r²SCAN+rVV10", "starting_structure": "a calculated one from the Alexandria database"}, "ground_state": {"method": "r²SCAN+rVV10", "program": "dft", "energy_above_hull_meV_per_atom": 4, "magnetic_order": "none"}, "notes_on_the_results": {"notes": ["The zone's boundary is listed only where a wave doubles the cell. The softest mode there has 36% of its kinetic energy on In, 36% on As and 28% on Cd. Cd moves furthest.", "The remaining notes are on the crystal's structure and ground state.", "At its size, the gap in r²SCAN+rVV10 is typically 20 to 40% too narrow, by our tests, and can be under half the real one."]}, "run_times": {"this_property": ["r²SCAN+rVV10 single point (8 atoms, 256 k-points): 25 s on 4 vCPUs (AMD EPYC).", "r²SCAN+rVV10 single point, 34 runs: from 14 s (8 atoms, 256 k-points) to 43 s (16 atoms, 128 k-points) on 16 vCPUs (AMD EPYC), summing to 17 min.", "r²SCAN DFPT permittivity and Born charges with their ground state (8 atoms, 200 k-points, further k-points of its own for the field's response): 36 s on 16 vCPUs (AMD EPYC).", "phonopy, phonon spectrum and thermal properties from given force constants (8 atoms): 2 s on 4 vCPUs (AMD EPYC).", "phonopy, phonon density of states from given force constants (8 atoms): 2 s on 4 vCPUs (AMD EPYC).", "phonopy, phonon dispersion from given force constants (8 atoms): 2 s on 4 vCPUs (AMD EPYC).", "Together these used 4.7 vCPU-hours."]}}